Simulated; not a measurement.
{"formula": "NiRh3Ir", "space_group": "P-1", "property": "Bader charges", "method": {"name": "r²SCAN, with Bader's analysis of the density", "program": "our DFT code", "known_error": "In our tests on over 100 crystals, our DFT code's and VASP's mean charges of an element differed by 0.01 e in the median, and by about 0.3 e at most, in perchlorates, where our DFT code's match a calculation with all the electrons."}, "notes": ["Sites are numbered by element in the order of the structure's list, and are given only where an element's atoms differ by 0.05 e or more.", "A Bader charge is not an oxidation state: in a salt it's usually smaller, and in an alloy it also counts how the atoms share the space.", "Our own script averages the atoms' charges, and gives any maximum of the density on a bond between two like atoms of a non-metal or metalloid to those atoms.", "Electrons between the atoms, as in an electride, count as an atom's unless the density has a maximum there.", "The values leave out spin–orbit coupling.", "The remaining notes are on the crystal's structure and ground state.", "r²SCAN can give a metal moments that are too large, or that the real one lacks, and can choose the wrong order."], "caution": "The crystal's structure or ground state is in some doubt; see the notes after the results.", "values": {"mean_charges_e": {"Ni": 0.24, "Rh": -0.02, "Ir": -0.19}, "charges_of_unlike_sites_e": {"Rh1": -0.02, "Rh2": 0.02, "Rh3": -0.05}, "mean_basin_volumes_Å3": {"Ni": 10.4, "Rh": 13.6, "Ir": 15.2}}, "structure": {"cell": {"a": 4.609, "b": 4.628, "c": 6.995, "alpha": 109.01, "beta": 102.63, "gamma": 99.76}, "sites": [["Ni", "2i", 0.1469, 0.295, 0.0483], ["Rh", "2i", 0.2486, 0.5014, 0.7565], ["Rh", "2i", 0.3473, 0.6963, 0.4477], ["Rh", "2i", 0.4433, 0.8973, 0.1464], ["Ir", "2i", 0.0482, 0.0957, 0.3453]], "relaxed_in": "r²SCAN", "starting_structure": "a calculated one from the Alexandria database"}, "ground_state": {"method": "r²SCAN", "program": "our DFT code", "energy_above_hull_meV_per_atom": 33, "magnetic_order": "ferromagnetic", "kind_of_order_is_decided_in_this_method": false}, "notes_on_the_results": {"notes": ["The remaining notes are on the crystal's structure and ground state.", "The magnetic order is undecided, since the lowest states are too close to rank with confidence."]}, "run_times": {"this_property": ["Our DFT code, r²SCAN single point with Bader charges (10 atoms, 864 k-points, spin-polarised): 1.7 min on 16 vCPUs (AMD EPYC)."]}}